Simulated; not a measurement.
{"formula": "KCuAm2Se4", "space_group": "Cmcm", "property": "plasma frequency and Fermi velocity", "method": {"name": "r²SCAN+rVV10", "program": "The DFT code and BoltzTraP2 26.3.1", "known_error": "In our tests on 28 metals, its plasma frequencies missed the measured ones by 13% in the median and were mostly too high, most of all in the magnets Fe and FeSn, at 1.7 and 2.6 times the measured."}, "notes": ["BoltzTraP2 interpolated the bands from 258 irreducible k-points. The sums over the Fermi surface are at 300 K, without spin–orbit coupling. The plasma frequency is Drude's, unscreened. All electrons are taken to have one mean free path λ, which isn't calculated. Correlations that make electrons heavier are left out.", "In reality an actinide's 5f bands are much changed by spin–orbit coupling and by correlation, which are left out, so these figures are only a rough guide wherever those bands reach the Fermi level.", "These are the figures of the magnetic order that is given, and can change much with that order.", "The remaining notes are on the crystal's structure and ground state.", "Nearly all the compounds of Am from which the hull is built are copies of like elements' compounds, so a missing competing phase is likelier than usual.", "A partly filled 5f shell has several states in r²SCAN, and a calculation can end in one that is up to 0.1 eV per atom above the lowest, with another gap and another ranking of the magnetic orders. In our tests against measurement, r²SCAN bound trivalent americium too weakly, by about 0.8 eV for each Am atom, and tetravalent by 0.4. So it can make americium divalent where it really isn't.", "The ground state's moments on americium are the spins alone, without the orbital moments that spin–orbit coupling brings. In trivalent americium, the usual kind, the orbital moment cancels the spin, so americium may really have no moment.", "r²SCAN puts the filled 5f levels of americium too high and the empty ones too low, which can close a gap, and then makes its magnetic order unreliable.", "r²SCAN+rVV10 can give a metal moments that are too large, or that the real one lacks, and can choose the wrong order."], "caution": "The crystal's structure or ground state is in some doubt; see the notes after the results.", "values": {"plasma_frequency_eV": 1.41, "rms_fermi_velocity_1e5_m_per_s": 1.79, "resistivity_times_mean_free_path_1e-16_ohm_m2": 48.5, "lowest_plasma_frequency_eV": 0.94, "highest_plasma_frequency_eV": 1.88, "resistivity_times_mean_free_path_along_best_axis_1e-16_ohm_m2": 30.6, "resistivity_times_mean_free_path_along_worst_axis_1e-16_ohm_m2": 90.7, "spin_polarisation_of_current_percent": 100}, "structure": {"cell": {"a": 4.162, "b": 14.169, "c": 14.31}, "sites": [["K", "4c", 0, 0.1087, 0.25], ["Cu", "4c", 0, 0.8404, 0.25], ["Am", "8f", 0, 0.3657, 0.0604], ["Se", "4a", 0, 0, 0], ["Se", "4c", 0, 0.4322, 0.25], ["Se", "8f", 0, 0.2646, 0.6157]], "relaxed_in": "r²SCAN+rVV10", "starting_structure": "a guess, made by putting other elements into another crystal's structure, with its cell estimated from like compounds, by learned potentials and a fit to DFT's volumes"}, "ground_state": {"method": "r²SCAN+rVV10", "program": "dft", "energy_above_hull_meV_per_atom": 0, "magnetic_order": "ferromagnetic"}, "notes_on_the_results": {"notes": ["The plasma frequency is 1.88 eV along a, 1.24 along c and 0.94 along b, with a root mean square of 1.41.", "The resistivity times λ is 30.6 × 10⁻¹⁶ Ω m² along a, 54.8 along c and 90.7 along b, with a harmonic mean of 48.5.", "The mean plasma frequency is 1.41 eV for the majority spin and 0.00 eV for the minority spin, which add in squares. In these sums the two spins have 0.62 and 0.00 states per eV and atom. With one relaxation time, the current's spin polarisation is 100%, in favour of the majority spin.", "The remaining notes are on the crystal's structure and ground state.", "Spin–orbit coupling takes the ground state's density of states at the Fermi level from 0.64 to 0.89 per eV per atom. So large a change may come from a sharp peak, and is then unreliable."]}, "run_times": {"this_property": ["r²SCAN+rVV10 single point with band energies, 5 runs (16 atoms, 240 k-points, spin-polarised): from 4.3 min (bands at 114 k-points) to 12 min (bands at 320 k-points) on 16 vCPUs (Intel Xeon), summing to 35 min.", "BoltzTraP2, band interpolation and Boltzmann transport, 3 runs (16 atoms, 16 bands): from 4 s (50 irreducible k-points) to 4 s (258 irreducible k-points) on 4 vCPUs (AMD EPYC), summing to 12 s.", "Together these used 9.4 vCPU-hours."]}}